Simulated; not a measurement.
{"reaction": "[VO(OH)₃] + C₄H₆O₆ ⇌ [VO(C₄H₄O₆)(OH)(H₂O)₂]", "what": "Exchange of hydroxide, oxide or water for C₄H₆O₆, to give V(V) with 1 × L-tartrate, at a net charge of 0", "ligand": {"name": "L-tartrate", "as_a_neutral_molecule": "C₄H₆O₆", "SMILES_without_its_movable_protons,_and_with_its_donors_numbered": "[O-:2]C(=[O:3])[C@H]([O-:1])[C@@H]([O-:6])C([O-:4])=[O:5]"}, "about": "An equilibrium in water at 25 °C and infinite dilution, of the sort that decides what wet etches, cleans and polishes dissolve and keep in solution. A complex here has one central atom, and is given in its lowest form found, with whatever number of bound waters that has. Ions and ligands are crossed to fill series, so many of these species would really precipitate, polymerise or react further, or form too slowly to be seen, and none of that is considered.", "series": ["Exchange of hydroxide, oxide or water for C₄H₆O₆, to give M(V) with 1 × L-tartrate, at a net charge of 0", "Exchange of hydroxide, oxide or water for L, with a charge of 0, to give V(V) with 1 × L, at a net charge of 0", "Exchange of hydroxide, oxide or water for C₄H₆O₆, to give V(V) with n × L-tartrate, at a net charge of 0", "Exchange of hydroxide, oxide or water for C₄H₆O₆, to give V(V) with 1 × L-tartrate, at a net charge of q"], "method": {"solvent": "There are two models of the water, both inside a continuum. The fuller one gives each solute 12 explicit outer waters, beyond any that are bound to its centre. The other has no outer waters. The continuum has no hydrogen bonds, and hydrates small or highly charged ions too weakly, so without outer waters a reaction that neutralises charge is often too favourable by many powers of ten.", "structures": "The learned potential OrbMol-v2, with a cheap continuum and corrections from DFT, searched the number of bound waters, the donors, the protons' places, the shape and the conformation. The lowest forms were then relaxed in B3LYP-D4 by PySCF, in C-PCM water with SMD's radii, with def2-SVP on H to F, def2-TZVP on heavier atoms (less the main groups' f functions), and diffuse functions on N, chalcogens and halogens. They were ranked by their free energy in ωB97M-V, the main method, less 8 kJ/mol for each bound water, which is our estimate of its gain from outer waters. The lowest was given outer waters, as were any close second and any likely form with one or two more bound waters, which may last only among outer ones. The lowest of those was then taken, by that method and the potential's vibrations, or by DFT's own where those were in doubt. It's used in every method. The model with no outer waters uses the form from which that cluster was begun, which needn't be its own lowest. Except under its clusters, a species is described below as it is with no outer waters.", "outer_waters": "The learned potential searched about 250 arrangements of the outer waters on that form, and B3LYP-D4 relaxed the whole of the likeliest cluster in which the solute keeps its protons and ligands. Its vibrations are from one-sided differences of DFT's forces, less the potential's estimate of their anharmonic error. A solute X has the chemical potential of X(H₂O)₁₂, less that of (H₂O)₁₂ at a twelfth of the liquid's concentration. One minimum so stands for the liquid's many arrangements. Bound waters may come off as it relaxes, which leaves more than 12 outer ones, and those further ones are subtracted at water's own chemical potential. The solute's conformation isn't searched again among the waters, so it may keep an inner hydrogen bond that they would really open. A free ligand, or an ion with only water's ligands, usually has the mean of two or three independent searches. Any CCSD(T) value with outer waters is ωB97M-V's, plus what CCSD(T) changes in the reaction without them, in which each proton is for this counted as H₃O⁺ less H₂O. There is none if a species has another form among the waters.", "free_energies": "All methods share the terms for nuclear motion: a rigid rotor with B3LYP-D4's unscaled harmonic vibrations, from differences of its forces, with Grimme's free-rotor entropy for modes under about 100 cm⁻¹. Small imaginary wavenumbers, which waters' nearly free turns often give, count as real. The terms include the spin's multiplicity and the symmetry number, which for a complex and its clusters is that of its donors on the nearest ideal polyhedron, halved if it's chiral and its ligand isn't. A linear complex has the whole molecule's, if that is larger. Other forms, conformers and orbital degeneracy aren't counted. Solutes are at 1 mol/L, and water is the pure liquid.", "stand_ins": "So it searched again, with a closed-shell element standing in for the centre, for the outer waters of [VO(OH)₃], and for the outer waters of [VO(C₄H₄O₆)(OH)(H₂O)₂]. DFT relaxed both results with the real element, and the second was taken if it was clearly lower or a new form.", "energies": "Final energies are single points by PySCF, in the def2-TZVPD basis with density fitting, in SMD's continuum of water at 25 °C, with SMD18's radii for Br and I and at least 2 Å for each metal. Elements past Kr have def2's scalar-relativistic core potentials, and there is no other relativity, no spin–orbit coupling and no counterpoise correction. The second continuum is C-PCM, with 1.2 times the van der Waals radii (1.32 Å for H, and at least 2.4 Å for metals) and no surface tensions. The values in a vacuum are on the same structures. There most ions with two or more negative charges don't bind their last electrons, which only the basis holds in. CCSD(T) is a composite estimate of its basis limit in a vacuum, with ωB97M-V's solvation energy added: Hartree–Fock in quadruple zeta, MP2's correlation extrapolated from triple and quadruple zeta (both by PySCF), and Psi4's DLPNO-CCSD(T) less its local MP2 in triple zeta, with its normal cut-offs, but for a tight one on pairs and looser ones on triples. The bases are jun-cc-pV(n+d)Z for H, B to F and Al to Cl, cc-pwCVnZ for the d block, and aug-cc-pwCVnZ less its highest diffuse shell for the heavier p block, with core potentials from Cu on. The d block's outer cores and the heavier p block's d shells are correlated, and other cores are frozen. On 14 small reactions of ours, the local approximation was 0.014 eV (0.6% of their mean size) from canonical CCSD(T) on average, and at most 0.04 eV (3%), and bound every complex a little too weakly. The local approximation can err more for a metal's oxo ions than for other species. On seven such reactions it was within 0.04 eV of canonical CCSD(T) for four, and off by 1.0, 2.2 and 2.3 powers of ten for the rest, the last being for HMnO₄'s pKa with no outer waters, which it puts at −2.0 against the canonical −4.3 (about 50% off).", "water": "With outer waters, a water molecule's chemical potential is the step from (H₂O)₁₂ to (H₂O)₁₃, by the means of about 16 searches of each. Without them, it's that of one molecule in the continuum, at 55.34 mol/L.", "properties": "Charges, spins and Wiberg's bond orders are of ωB97M-V's orbitals in SMD, in intrinsic atomic orbitals that are built on the free atoms' Hartree–Fock orbitals. The frontier levels are that calculation's too, where the lowest empty one is often a diffuse state, and the dipole is about the centre of mass.", "tests": "Of 464 species that were searched again with twice the starts, 13 came out over 14 kJ/mol lower with outer waters, which is 2.5 powers of ten in a constant, and 13 as much higher. The largest fall was 25 kJ/mol. Of 925 searches of outer waters on ions that had several, 1 ended over 25 kJ/mol above their middle one, or the lower of two. Such a stray is left out, but wouldn't be noticed in a complex with a ligand, which nearly always has only one. In 189 reactions with no outer waters, ωB97M-V/def2-QZVPPD was 2.9 kJ/mol from the main method on average (4.2% of their free energies' mean size). In 189 reactions with no outer waters, ωB97M-V by Psi4 was 0.9 kJ/mol from the main method on average (1.3% of their free energies' mean size).", "runs": "The runs below include those on rival forms, whose warnings needn't apply to the forms that are used."}, "doubts": ["Some of these results are doubtful; see the notes after them."], "results": [{"model": "with 12 outer waters", "equation": "[VO(OH)₃] + C₄H₆O₆ ⇌ [VO(C₄H₄O₆)(OH)(H₂O)₂]", "known_error": "We found too few measured constants of this sort to check it. As a rough guide, this is the check of our binding constants. Against 553 binding constants that were measured, or follow from measured constants, ωB97M-V's values with 12 outer waters were 2.5 powers of ten off on average (50% of their mean size), with a mean error of +1.8.", "scatter": "Independent searches of one solute's outer waters scatter by about 6 kJ/mol, which here is a standard deviation of about 1.4 in the value.", "log₁₀ K of exchange": {"ωB97M-V": 3.0, "PBE0-D3(BJ)": 1.2, "r²SCAN-D4": 2.3, "CCSD(T)": 5.6}, "agreement": "The 4 methods agree in sign, and span 4.4, or 147% of ωB97M-V's value. They share the structures and the model of the water, whose errors aren't in that spread."}, {"model": "with no outer waters", "equation": "[VO(OH)₃] + C₄H₆O₆ ⇌ [VO(C₄H₄O₆)(OH)(H₂O)₂]", "known_error": "We found too few measured constants of this sort to check it. As a rough guide, this is the check of our binding constants. Against 553 binding constants that were measured, or follow from measured constants, ωB97M-V's values with no outer waters were 9.3 powers of ten off on average (185% of their mean size), with a mean error of +9.3.", "log₁₀ K of exchange": {"ωB97M-V": -2.2, "PBE0-D3(BJ)": -2.6, "r²SCAN-D4": 0.0, "LC-ωPBE-D3(BJ)": -2.8, "CCSD(T)": 0.4}, "agreement": "The 5 methods differ in sign, and span 3.2, or 145% of ωB97M-V's value. They share the structures and the model of the water, whose errors aren't in that spread.", "in_another_continuum": {"ωB97M-V in C-PCM": -2.2}}], "free_energy's_parts_kJ_per_mol": {"ωB97M-V energy in a vacuum": 4.9, "ωB97M-V SMD solvation": -49.2, "B3LYP-D4 nuclear motion, with spin and symmetry": 57.1, "total with no outer waters": 12.8, "ωB97M-V change to the model with outer waters": -30.0, "total with 12 outer waters": -17.2}, "species": [{"species": "[VO(OH)₃]", "spin": "singlet", "coordination_number": 4, "shape": "tetrahedral", "bonds_to_the_centre": [{"donor": "O", "B3LYP-D4_lengths_Å": [1.574], "ωB97M-V_bond_orders": [2.01]}, {"donor": "OH", "B3LYP-D4_lengths_Å": [1.775, 1.775, 1.775], "ωB97M-V_bond_orders": [0.94, 0.94, 0.94]}], "ωB97M-V_charges_e": {"V": 1.52, "OH, on average": -0.34, "O": -0.51}, "most_positive_proton": {"on": "O", "ωB97M-V_charge_e": 0.428, "B3LYP-D4_bond_length_Å": 0.973}, "ωB97M-V_levels_eV": {"highest filled": -11.411, "lowest empty": -0.117}, "ωB97M-V_dipole_D": 2.32, "ωB97M-V_SMD_solvation_energy_kJ_per_mol": -60.7, "CCSD_T1_diagnostic": 0.0321, "B3LYP-D4_zero_point_energy_kJ_per_mol": 111.6, "symmetry_number": 3, "searched": {"relaxations by the learned potential": 264, "constitutions ranked by DFT": 13, "forms that DFT began to relax": 6}, "other_forms": [{"form": "[VO(OH)₃(H₂O)]", "spin": "singlet", "shape": "trigonal bipyramidal", "donors": {"OH": 3, "O": 1, "H₂O": 1}, "free_energy_above_it_with_no_outer_waters_kJ_per_mol": {"ωB97M-V": 16.4, "PBE0-D3(BJ)": 20.6, "r²SCAN-D4": 14.8, "LC-ωPBE-D3(BJ)": 21.4}}], "its_clusters_with_outer_waters": [{"hydrogen_bonds_given_to_the_outer_waters": 3, "hydrogen_bonds_taken_from_them": 4, "ωB97M-V_charge_on_them_e": 0.18, "B3LYP-D4_bonds_to_the_centre_Å": {"O": [1.592], "OH": [1.748, 1.755, 1.789]}, "ωB97M-V_chemical_potential_less_that_with_no_outer_waters_kJ_per_mol": 8.9}, {"hydrogen_bonds_given_to_the_outer_waters": 3, "hydrogen_bonds_taken_from_them": 4, "ωB97M-V_charge_on_them_e": 0.18, "B3LYP-D4_bonds_to_the_centre_Å": {"O": [1.594], "OH": [1.754, 1.756, 1.773]}, "ωB97M-V_chemical_potential_less_that_with_no_outer_waters_kJ_per_mol": 7.7}]}, {"species": "C₄H₆O₆", "spin": "singlet", "the_ligands'_movable_protons_are_on": {"carboxyl O": 2, "alcohol O": 2}, "most_positive_proton": {"on": "O", "ωB97M-V_charge_e": 0.438, "B3LYP-D4_bond_length_Å": 0.977}, "ωB97M-V_most_negative_donor's_charge_e": -0.63, "ωB97M-V_levels_eV": {"highest filled": -10.452, "lowest empty": 0.773}, "ωB97M-V_dipole_D": 5.71, "ωB97M-V_SMD_solvation_energy_kJ_per_mol": -78.4, "CCSD_T1_diagnostic": 0.0147, "B3LYP-D4_zero_point_energy_kJ_per_mol": 299.2, "symmetry_number": 1, "searched": {"relaxations by the learned potential": 220, "constitutions ranked by DFT": 1, "forms that DFT began to relax": 5}, "its_clusters_with_outer_waters": [{"hydrogen_bonds_given_to_the_outer_waters": 3, "hydrogen_bonds_taken_from_them": 6, "ωB97M-V_charge_on_them_e": 0.05, "ωB97M-V_chemical_potential_less_that_with_no_outer_waters_kJ_per_mol": 4.9}, {"hydrogen_bonds_given_to_the_outer_waters": 4, "hydrogen_bonds_taken_from_them": 5, "ωB97M-V_charge_on_them_e": 0.13, "ωB97M-V_chemical_potential_less_that_with_no_outer_waters_kJ_per_mol": 5.6}, {"hydrogen_bonds_given_to_the_outer_waters": 3, "hydrogen_bonds_taken_from_them": 4, "ωB97M-V_charge_on_them_e": 0.14, "ωB97M-V_chemical_potential_less_that_with_no_outer_waters_kJ_per_mol": -3.9}]}, {"species": "[VO(C₄H₄O₆)(OH)(H₂O)₂]", "spin": "singlet", "coordination_number": 6, "shape": "distorted octahedral", "opposite_each_other": ["H₂O and O", "H₂O and alcohol O of C₄H₄O₆", "OH and carboxyl O of C₄H₄O₆"], "bonds_to_the_centre": [{"donor": "alcohol O of C₄H₄O₆", "B3LYP-D4_lengths_Å": [1.806], "ωB97M-V_bond_orders": [0.86]}, {"donor": "carboxyl O of C₄H₄O₆", "B3LYP-D4_lengths_Å": [1.989], "ωB97M-V_bond_orders": [0.45]}, {"donor": "O", "B3LYP-D4_lengths_Å": [1.575], "ωB97M-V_bond_orders": [2.08]}, {"donor": "OH", "B3LYP-D4_lengths_Å": [1.789], "ωB97M-V_bond_orders": [0.98]}, {"donor": "H₂O", "B3LYP-D4_lengths_Å": [2.094, 2.506], "ωB97M-V_bond_orders": [0.31, 0.1]}], "ωB97M-V_charges_e": {"V": 1.48, "C₄H₄O₆": -1.08, "OH": -0.3, "O": -0.43, "H₂O, on average": 0.17}, "the_ligands'_movable_protons_are_on": {"alcohol O": 1, "carboxyl O": 1}, "most_positive_proton": {"on": "O", "ωB97M-V_charge_e": 0.447, "B3LYP-D4_bond_length_Å": 0.973}, "ωB97M-V_levels_eV": {"highest filled": -10.287, "lowest empty": -1.022}, "ωB97M-V_dipole_D": 16.91, "ωB97M-V_SMD_solvation_energy_kJ_per_mol": -188.3, "CCSD_T1_diagnostic": 0.0255, "B3LYP-D4_zero_point_energy_kJ_per_mol": 420.2, "symmetry_number": 1, "searched": {"relaxations by the learned potential": 264, "constitutions ranked by DFT": 32, "forms that DFT began to relax": 9}, "other_forms": [{"form": "[VO(C₄H₅O₆)(OH)₂]", "spin": "singlet", "shape": "tetrahedral", "donors": {"alcohol O of C₄H₅O₆": 1, "OH": 2, "O": 1}, "the_ligands'_movable_protons_are_on": {"carboxyl O": 2, "alcohol O": 1}, "free_energy_above_it_with_no_outer_waters_kJ_per_mol": {"ωB97M-V": -5.8, "PBE0-D3(BJ)": -7.2, "r²SCAN-D4": 6.6, "LC-ωPBE-D3(BJ)": -10.6}}, {"form": "[VO(C₄H₄O₆)(OH)(H₂O)]", "spin": "singlet", "shape": "octahedral", "donors": {"carboxyl O of C₄H₄O₆": 1, "alcohol O of C₄H₄O₆": 1, "alcohol OH of C₄H₄O₆": 1, "H₂O": 1, "O": 1, "OH": 1}, "the_ligands'_movable_protons_are_on": {"alcohol O, bound to the centre": 1, "carboxyl O": 1}, "free_energy_above_it_with_no_outer_waters_kJ_per_mol": {"ωB97M-V": 3.2, "PBE0-D3(BJ)": 3.7, "r²SCAN-D4": 5.5, "LC-ωPBE-D3(BJ)": 1.3}}], "B3LYP-D4_harmonic_wavenumbers_cm⁻¹": "34 60 67 101 105 121 134 150 163 179 190 209 221 246 262 267 274 306 322 346 387 407 421 442 451 501 547 553 571 591 640 673 677 684 709 738 776 791 845 905 912 997 1044 1086 1160 1207 1250 1269 1302 1318 1342 1354 1407 1570 1575 1707 1780 3060 3075 3382 3534 3722 3752 3754 3794 3834", "B3LYP-D4_atoms_Å": "V 0.000 0.000 0.000; O -0.308 -4.008 0.209; C -0.163 -2.807 0.387; O -0.192 -1.903 -0.548; C 0.067 -2.189 1.780; O 0.190 -0.804 1.607; C 1.307 -2.776 2.465; O 2.495 -2.659 1.715; C 1.481 -2.142 3.854; O 0.607 -2.131 4.698; O 2.678 -1.618 4.079; H -0.813 -2.427 2.402; H 1.109 -3.846 2.643; O 0.965 1.491 0.221; O -1.495 0.496 -0.018; O 2.364 -0.784 -0.275; O 0.262 0.150 -2.073; H 2.459 -1.907 1.075; H 3.221 -1.760 3.271; H 0.480 2.334 0.226; H 2.998 -0.049 -0.277; H 2.530 -1.270 -1.100; H 0.236 -0.709 -2.530; H 1.097 0.573 -2.336", "forms_compared_with_outer_waters": {"about": "Each is from its own search, and as DFT left it. Their free energies are by ωB97M-V and the learned potential's vibrations, and are unsure by about 10 kJ/mol. ", "forms": [{"form": "[VO(C₄H₄O₆)(OH)(H₂O)₂]", "spin": "singlet", "shape": "octahedral", "donors": {"carboxyl O of C₄H₄O₆": 1, "alcohol O of C₄H₄O₆": 1, "OH": 1, "O": 1, "H₂O": 2}, "the_ligands'_movable_protons_are_on": {"alcohol O": 1, "carboxyl O": 1}, "free_energy_kJ_per_mol": 0}, {"form": "[VO(C₄H₅O₆)(OH)₂]", "spin": "singlet", "shape": "tetrahedral", "donors": {"alcohol O of C₄H₅O₆": 1, "OH": 2, "O": 1}, "the_ligands'_movable_protons_are_on": {"carboxyl O": 2, "alcohol O": 1}, "free_energy_kJ_per_mol": 10}]}, "its_clusters_with_outer_waters": [{"hydrogen_bonds_given_to_the_outer_waters": 5, "hydrogen_bonds_taken_from_them": 5, "ωB97M-V_charge_on_them_e": 0.18, "B3LYP-D4_bonds_to_the_centre_Å": {"alcohol O of C₄H₄O₆": [1.83], "carboxyl O of C₄H₄O₆": [2.025], "O": [1.581], "OH": [1.76], "H₂O": [2.027, 2.576]}, "ωB97M-V_chemical_potential_less_that_with_no_outer_waters_kJ_per_mol": -19.5}], "the_first_cluster's_B3LYP-D4_atoms_Å": "V 0.000 0.000 0.000; O 0.049 -4.049 0.285; C 0.022 -2.826 0.452; O 0.105 -1.961 -0.496; C -0.119 -2.172 1.834; O -0.149 -0.788 1.645; C 1.022 -2.572 2.787; O 2.316 -2.388 2.261; C 0.868 -1.769 4.086; O -0.145 -1.782 4.761; O 1.921 -1.047 4.429; H -1.066 -2.526 2.280; H 0.895 -3.634 3.050; O 0.666 1.541 0.527; O -1.488 0.358 -0.398; O 2.476 -0.596 0.392; O 0.784 0.099 -1.866; H 2.358 -1.664 1.559; H 2.628 -1.217 3.765; H 0.090 2.390 0.501; H 3.089 0.126 0.663; H 2.820 -0.976 -0.448; H 1.480 -0.587 -2.056; H 1.183 0.999 -2.089; O 3.601 -4.528 1.157; H 3.216 -3.738 1.609; H 4.539 -4.547 1.400; O 2.775 -1.709 -2.083; H 2.656 -2.678 -1.881; H 3.497 -1.642 -2.726; O -0.443 0.200 6.758; H -0.300 -0.496 6.082; H 0.450 0.495 6.991; O 0.274 4.707 -1.804; H -0.434 4.830 -2.455; H 0.768 3.910 -2.110; O 1.848 1.883 2.963; H 1.663 1.176 3.602; H 1.365 1.629 2.140; O 3.795 3.132 -0.772; H 3.894 2.560 0.027; H 3.623 4.021 -0.427; O 2.423 -4.290 -1.355; H 2.964 -4.396 -0.538; H 1.508 -4.320 -1.014; O 4.020 1.445 1.372; H 4.876 1.261 1.788; H 3.389 1.651 2.105; O 0.687 4.438 2.895; H 1.138 3.575 3.039; H 1.404 5.085 2.814; O -0.663 3.730 0.577; H -0.346 4.192 -0.238; H -0.192 4.137 1.343; O 1.311 -6.080 1.805; H 0.748 -5.404 1.376; H 2.211 -5.722 1.666; O 1.794 2.455 -2.421; H 2.161 2.477 -3.318; H 2.557 2.672 -1.813"}], "notes_on_the_results": {"doubts": ["[VO(OH)₃]: CCSD's T1 diagnostic is large, at 0.032, so CCSD(T) is less sure than usual."]}, "run_times": ["a search by a learned potential (OrbMol-v2, with a cheap continuum), with single points by B3LYP-D4 in C-PCM water in PySCF, 2 runs (3 to 14 atoms): 18 to 107 s each on 8 vCPUs (AMD EPYC).", "relaxation of the likeliest forms by B3LYP-D4 in C-PCM water, in PySCF, 2 runs (3 to 11 atoms): 17 to 209 s each on 4 vCPUs (AMD EPYC).", "a search by a learned potential (OrbMol-v2, with a cheap continuum), with single points and forces by B3LYP-D4 in C-PCM water in PySCF (17 atoms): 186 s on 8 vCPUs (Intel Xeon).", "vibrations by B3LYP-D4 in C-PCM water, in PySCF, 3 runs (3 to 11 atoms): 5 to 234 s each on 4 vCPUs (AMD EPYC, Intel Xeon).", "def2-TZVPD single points in PySCF, in four functionals in SMD water, and in ωB97M-V also in C-PCM and a vacuum, 11 runs (3 to 21 atoms): 11 to 1,707 s each on 4 vCPUs (AMD EPYC, Intel Xeon).", "a search for forms with more bound waters by a learned potential (OrbMol-v2, with a cheap continuum), with single points by B3LYP-D4 in C-PCM water in PySCF, 2 runs (17 to 27 atoms): 71 to 119 s each on 8 vCPUs (AMD EPYC).", "a search of outer waters by a learned potential (OrbMol-v2, with a cheap continuum), 9 runs (44 to 60 atoms): 428 to 1,410 s each on 32 vCPUs (AMD EPYC, Intel Xeon).", "relaxation with outer waters by B3LYP-D4 in C-PCM water, in PySCF, 13 runs (44 to 57 atoms): 418 to 1,506 s each on 16 vCPUs (AMD EPYC, Intel Xeon).", "a search of outer waters by a learned potential (OrbMol-v2, with a cheap continuum), with a closed-shell stand-in for the centre, 6 runs (44 to 60 atoms): 882 to 1,861 s each on 32 vCPUs (AMD EPYC, Intel Xeon).", "def2-TZVPD single points in PySCF, in three functionals in SMD water, 7 runs (44 to 52 atoms): 749 to 1,033 s each on 16 vCPUs (AMD EPYC, Intel Xeon).", "vibrations with outer waters by B3LYP-D4 in C-PCM water, in PySCF, 11 runs (44 to 60 atoms): 1,365 to 5,145 s each on 32 vCPUs (AMD EPYC, Intel Xeon).", "a search by a learned potential (OrbMol-v2, with a cheap continuum), with single points by B3LYP-D4 in C-PCM water in PySCF (16 atoms): 230 s on 16 vCPUs (AMD EPYC).", "relaxation of the likeliest forms by B3LYP-D4 in C-PCM water, in PySCF (16 atoms): 200 s on 8 vCPUs (AMD EPYC).", "vibrations by B3LYP-D4 in C-PCM water, in PySCF, 4 runs (16 to 24 atoms): 182 to 1,129 s each on 16 vCPUs (AMD EPYC, Intel Xeon).", "a search by a learned potential (OrbMol-v2, with a cheap continuum), with single points and forces by B3LYP-D4 in C-PCM water in PySCF (30 atoms): 888 s on 16 vCPUs (AMD EPYC).", "relaxation of the likeliest forms by B3LYP-D4 in C-PCM water, in PySCF (27 atoms): 1,101 s on 16 vCPUs (Intel Xeon).", "def2-TZVPD single points in PySCF, in four functionals in SMD water, and in ωB97M-V also in C-PCM and a vacuum, 2 runs (24 atoms): 823 to 1,384 s each on 8 vCPUs (Intel Xeon).", "relaxation with outer waters by B3LYP-D4 in C-PCM water, in PySCF, 2 runs (60 atoms): 1,491 to 2,212 s each on 32 vCPUs (AMD EPYC, Intel Xeon).", "def2-TZVPD single points in PySCF, in three functionals in SMD water, 2 runs (57 to 60 atoms): 1,131 to 1,576 s each on 32 vCPUs (AMD EPYC, Intel Xeon)."]}